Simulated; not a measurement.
{"formula": "TiNb3S6", "space_group": "P6_322", "property": "orbital make-up of the electronic states", "method": {"name": "r²SCAN, with Löwdin's projections of the states", "program": "our DFT code", "known_error": "In our tests on 61 crystals, our DFT code and VASP agreed within 0.05 eV on a centre and 1 point on a share nine times in ten, but another choice of orbitals often changes a share by 10 to 60% of itself, and typically moves a centre by 0.1 eV, or by 0.3 for an early metal's d and 0.7 for a metal's p."}, "notes": ["Our DFT code projects the states on free atoms' orbitals, made orthogonal by Löwdin's method, and our own script averages over energy, so counts and shares are approximate.", "A shell's centre is the mean energy of the middle 80% of its filled states, over all its element's atoms, and its marks are the means around their 10% and 90% points. Its count includes its share of the bonds, so a formally empty shell has one too.", "Energies are from the Fermi level, and states are counted down to −17 eV. A shell may have gaps between its marks, so its centre is a mean and needn't be a level. Weight in a distant band can pull a mark far out, and the centre too.", "Densities of states are of both spins, and are converged to about 5%, except beside narrow peaks and in dips. Those at the Fermi level are averaged over about 0.1 eV, so beside a steep edge they take in its tail.", "The rest of the states lies in shells that aren't named, such as most elements' outer s, or in no orbital, as between the atoms. Most metals' empty p shells aren't projected on, so their neighbours' counts and shares take in part of that weight.", "The remaining notes are on the crystal's structure and ground state.", "r²SCAN can give a metal moments that are too large, or that the real one lacks, and can choose the wrong order."], "caution": "Some of these results are doubtful; see the notes after them.", "values": {"filled_shells": {"Ti 3d": {"electrons_per_atom": 2.7, "centre_eV": -2.95, "lower_mark_eV": -7.8, "upper_mark_eV": -0.5}, "Nb 4d": {"electrons_per_atom": 4.2, "centre_eV": null, "lower_mark_eV": null, "upper_mark_eV": -1.0}, "S 3p": {"electrons_per_atom": 4.5, "centre_eV": -4.57, "lower_mark_eV": -6.5, "upper_mark_eV": -2.8}}, "states_at_the_fermi_level_per_eV_per_atom": 0.033, "mean_states_per_eV_per_atom_in_ranges_from_the_fermi_level": {"−1.5 to 0 eV": 0.39, "−0.3 to 0 eV": 0.013, "0 to 0.3 eV": 0.33, "0 to 1.5 eV": 0.51}, "shares_at_the_fermi_level_percent": {"Ti 3d": 68, "Nb 4d": 20, "S 3p": 7, "the rest": 5}, "states_at_the_fermi_level_per_eV_per_atom_of_its_element": {"Ti 3d": 0.22, "Nb 4d": 0.022, "S 3p": 0.004}}, "structure": {"cell": {"a": 5.794, "c": 12.531}, "sites": [["Ti", "2c", "1/3", "2/3", 0.25], ["Nb", "2a", 0, 0, 0], ["Nb", "4f", "1/3", "2/3", 0.5021], ["S", "12i", 0.0025, 0.334, 0.1255]], "relaxed_in": "r²SCAN", "starting_structure": "a calculated one from the Materials Project"}, "ground_state": {"method": "r²SCAN", "program": "our DFT code", "energy_above_hull_meV_per_atom": 0, "magnetic_order": "antiferromagnetic"}, "notes_on_the_results": {"notes": ["Part of Nb 4d lies far down, among the s bands, which pull its lower mark down to −9.6 eV, and can pull its centre too, which comes out at −3.64 eV, so neither is given as a value.", "Averaged over about 0.1 eV, the curve that gives the ranges' means has 0.124 at its own Fermi level, so the figures at the Fermi level depend much on how the states are smeared and sampled.", "Within 1.5 eV of the Fermi level the density of states, per eV and atom and averaged over about 0.1 eV, is highest (0.90) at −1.40 eV. It stays above half of that from −1.58 to −1.07 eV. Within 1.5 eV of the Fermi level it is lowest (0.013) at −0.15 eV.", "The remaining notes are on the crystal's structure and ground state.", "A non-collinear magnetic order, of which none was calculated, is likely to be lower.", "The ground state's bands, in r²SCAN, touch or overlap only slightly, and that functional can close a real gap."]}, "run_times": {"this_property": ["Our DFT code, r²SCAN single point with density of states (40 atoms, 72 k-points, 504-point k-mesh for the density of states, spin-polarised): 10 min on 16 vCPUs (AMD EPYC)."]}}